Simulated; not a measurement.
{"formula": "LiCe2HO3", "space_group": "Immm", "property": "band gap and magnetic moments under pressure", "method": {"name": "r²SCAN, from cells of slightly less and more volume with the shape and atoms relaxed, at 0 K", "program": "dft", "known_error": "In our tests of r²SCAN on nine mostly stiff crystals without moments, the gap's dE/d ln V was on average 1.0 eV from the measured one and its dE/dP 7 meV per GPa, though a soft crystal's error per GPa can be many times that, and those tests say nothing of a magnet's slopes."}, "notes": ["The remaining notes are on the crystal's structure and ground state.", "r²SCAN leaves the 4f electron of trivalent Ce at the Fermi level, which can make an insulator a metal. A partly filled 4f shell has several states in r²SCAN, and a calculation can end in one that is up to 0.1 eV per atom above the lowest.", "Beside the open 4f shell of trivalent Ce, Eu or Yb, the gap in r²SCAN usually opens at the 4f levels, and was 4 to 8 times too narrow in our tests on five oxides.", "r²SCAN can choose the wrong magnetic order, or give one to a crystal that really has none."], "caution": "The crystal's structure or ground state is in some doubt; see the notes after the results.", "structure": {"cell": {"a": 3.505, "b": 3.734, "c": 12.737}, "sites": [["Li", "2a", 0, 0, 0], ["Ce", "4i", 0, 0, 0.363], ["O", "2d", 0.5, 0, 0.5], ["O", "4i", 0, 0, 0.1771], ["H", "2b", 0, 0.5, 0.5]], "relaxed_in": "r²SCAN", "starting_structure": "a calculated one from the Materials Project"}, "values": {"gap_slope_with_pressure_meV_per_GPa": null, "gap_slope_with_log_volume_eV": null, "least_direct_gap_slope_with_log_volume_eV": null, "log_moment_slope_with_log_volume": 0.16, "hydrostatic_bulk_modulus_GPa": 129}, "ground_state": {"method": "r²SCAN", "program": "dft", "energy_above_hull_meV_per_atom": 1, "band_gap_eV": 0.08, "magnetic_order": "ferromagnetic", "kind_of_order_is_decided_in_this_method": false}, "notes_on_the_results": {"notes": ["With 1% less and more volume (steps of 0.01 in ln V), and the shape and atoms relaxed, in the same magnetic order, the pressure changes by +1.32 and −1.27 GPa, which is a bulk modulus of 129 GPa. Each 1% of volume changes a by 0.36%, b by 0.38% and c by 0.26%.", "The r²SCAN gap falls under 0.05 eV, which counts as none, when squeezed, so no slope is given. From the squeezed cell to the stretched one, the conduction bands begin 0.035, 0.080 and 0.124 eV above the top of the valence bands.", "The integral of the spin density's size, which is 0.31 μB per atom, changes by −0.19% when squeezed and by +0.13% when stretched, so d ln m/d ln V is 0.16. The net moment changes by −0.002 and +0.001 μB per formula unit.", "The remaining notes are on the crystal's structure and ground state.", "The magnetic order is undecided, since the lowest states are too close to rank with confidence.", "A distortion to a lower symmetry shifts atoms by up to 0.06 Å, which is averaged out in the structure that is given."]}, "run_times": {"this_property": ["r²SCAN relaxation in a fixed cell, 9 runs (28 atoms, 280 k-points, spin-polarised): from 12 min (2 steps) to 33 min (7 steps) on 16 vCPUs (AMD EPYC), summing to 3.2 h.", "r²SCAN single point, 3 runs (14 atoms, spin-polarised): from 1.8 min (264 k-points) to 5.4 min (576 k-points) on 16 vCPUs (AMD EPYC), summing to 11 min.", "r²SCAN single point with band energies, 5 runs (14 atoms, spin-polarised): from 2.2 min (264 k-points, bands at 397 k-points) to 5.5 min (576 k-points, bands at 371 k-points) on 16 vCPUs (AMD EPYC), summing to 21 min.", "Together these used 59 vCPU-hours."]}}